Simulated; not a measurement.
{"formula": "Ca2PtZn3Ge4", "space_group": "P-4m2", "property": "Bader charges", "method": {"name": "r²SCAN, with Bader's analysis of the density", "program": "our DFT code", "known_error": "In our tests on over 100 crystals, our DFT code's and VASP's mean charges of an element differed by 0.01 e in the median, and by about 0.3 e at most, in perchlorates, where our DFT code's match a calculation with all the electrons."}, "notes": ["Sites are numbered by element in the order of the structure's list, and are given only where an element's atoms differ by 0.05 e or more.", "A Bader charge is not an oxidation state: in a salt it's usually smaller, and in an alloy it also counts how the atoms share the space.", "Our own script averages the atoms' charges, and gives any maximum of the density on a bond between two like atoms of a non-metal or metalloid to those atoms.", "Electrons between the atoms, as in an electride, count as an atom's unless the density has a maximum there.", "The values leave out spin–orbit coupling."], "structure": {"cell": {"a": 4.218, "c": 10.641}, "sites": [["Ca", "2g", 0, 0.5, 0.2408], ["Pt", "1a", 0, 0, 0], ["Zn", "1b", 0.5, 0.5, 0], ["Zn", "2g", 0, 0.5, 0.6379], ["Ge", "1c", 0.5, 0.5, 0.5], ["Ge", "1d", 0, 0, 0.5], ["Ge", "2g", 0, 0.5, 0.8664]], "relaxed_in": "r²SCAN", "starting_structure": "a calculated one from the Alexandria database"}, "values": {"mean_charges_e": {"Ca": 1.42, "Pt": -1.1, "Zn": 0.04, "Ge": -0.47}, "charges_of_unlike_sites_e": {"Zn1": 0.28, "Zn2": -0.08}, "mean_basin_volumes_Å3": {"Ca": 14.2, "Pt": 24.4, "Zn": 16.3, "Ge": 21.9}}, "ground_state": {"method": "r²SCAN", "program": "our DFT code", "energy_above_hull_meV_per_atom": 69, "magnetic_order": "none"}, "run_times": {"this_property": ["Our DFT code, r²SCAN single point with Bader charges (10 atoms, 486 k-points): 44 s on 4 vCPUs (AMD EPYC)."]}}